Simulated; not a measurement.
{"formula": "CaNbRh", "space_group": "P4/nmm", "property": "plasma frequency and Fermi velocity", "method": {"name": "r²SCAN+rVV10", "program": "The DFT code and BoltzTraP2 26.3.1", "known_error": "In our tests on 28 metals, its plasma frequencies missed the measured ones by 13% in the median and were mostly too high, most of all in the magnets Fe and FeSn, at 1.7 and 2.6 times the measured."}, "notes": ["BoltzTraP2 interpolated the bands from 6888 irreducible k-points. The sums over the Fermi surface are at 300 K, without spin–orbit coupling. The plasma frequency is Drude's, unscreened. All electrons are taken to have one mean free path λ, which isn't calculated. Correlations that make electrons heavier are left out."], "values": {"plasma_frequency_eV": 3.37, "rms_fermi_velocity_1e5_m_per_s": 4.15, "resistivity_times_mean_free_path_1e-16_ohm_m2": 19.3, "lowest_plasma_frequency_eV": 2.36, "highest_plasma_frequency_eV": 3.78, "resistivity_times_mean_free_path_along_best_axis_1e-16_ohm_m2": 16.6, "resistivity_times_mean_free_path_along_worst_axis_1e-16_ohm_m2": 28.4}, "structure": {"origin_choice": 2, "cell": {"a": 3.21, "c": 12.331}, "sites": [["Ca", "2c", 0.25, 0.25, 0.1438], ["Nb", "2c", 0.25, 0.25, 0.4249], ["Rh", "2c", 0.25, 0.25, 0.6889]], "relaxed_in": "r²SCAN+rVV10", "starting_structure": "a calculated one from the Open Quantum Materials Database"}, "ground_state": {"method": "r²SCAN+rVV10", "program": "dft", "energy_above_hull_meV_per_atom": 44, "magnetic_order": "none"}, "notes_on_the_results": {"notes": ["The plasma frequency is 3.78 eV in the ab plane and 2.36 along c, with a root mean square of 3.37. On their own k-mesh, these sums have 0.54 states per eV and atom at the Fermi level.", "The resistivity times λ is 16.6 × 10⁻¹⁶ Ω m² in the ab plane and 28.4 along c, with a harmonic mean of 19.3."]}, "run_times": {"this_property": ["r²SCAN+rVV10 single point with band energies (6 atoms, 392 k-points, bands at 72 k-points): 17 s on 4 vCPUs (Intel Xeon).", "r²SCAN+rVV10 single point with band energies, 14 runs (6 atoms, 392 k-points): from 9 s (bands at 396 k-points) to 43 s (bands at 1,722 k-points) on 16 vCPUs (Intel Xeon), summing to 4.7 min.", "BoltzTraP2, band interpolation and Boltzmann transport, 5 runs (6 atoms, 6 bands): from 3 s (72 irreducible k-points) to 55 s (2,541 irreducible k-points) on 4 vCPUs (AMD EPYC), summing to 80 s.", "BoltzTraP2, band interpolation and Boltzmann transport (6 atoms, 6 bands, 6,888 irreducible k-points): 3.8 min on 32 vCPUs (AMD EPYC).", "Together these used 3.4 vCPU-hours."]}}